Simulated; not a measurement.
{"formula": "Li2BeSiO4", "space_group": "Pc", "property": "lattice thermal conductivity", "of": {"temperature_K": 600}, "method": {"name": "the phonons' Boltzmann equation with three-phonon, four-phonon and isotope scattering, and wave-like tunnelling between branches, on forces from r²SCAN", "program": "The DFT code, phono3py 4.13 and FourPhonon 1.3, with our own scripts for the force constants", "known_error": "In our test of r²SCAN near 300 K on 44 crystals that are bonded in three dimensions, it lay typically 13% above single crystals' measured values and 50% above polycrystals', and one in ten was off by a factor of 2."}, "notes": ["The conductivity is a mean over directions, for the perfect lattice as it is at 0 K, whether or not that survives to this temperature.", "The force constants were fitted to the forces in 142 randomly displaced supercells, with Born charges found by perturbation theory with r²SCAN.", "The strongest bonds set the cubic forces' share, which says little of a loosely held atom.", "The carriers' medians are weighted by the heat that each mode carries, and that of the free path needn't be the product of the other two. These medians follow whichever modes still carry the heat, so more scattering can raise them.", "Branches are counted from the lowest at each wavevector.", "The phonons' mesh has 405 wavevectors, and a listed mode's share of the heat is that of all its equivalent wavevectors together. The modes nearest Γ also stand for the longer waves that the mesh misses, so their shares, and those of the lowest frequencies, depend on the mesh.", "Tunnelling between branches is in the conductivity, and is left out of the shares of the heat and of the medians.", "The crystal is taken as perfectly ordered, and any mixing of its elements on one kind of site, as in a solid solution, would usually lower the conductivity, and greatly if their masses differ widely.", "An element's sites are numbered in the order in which the structure lists them.", "Wavevectors q are in the reciprocal axes of the conventional cell.", "The remaining notes are on the crystal's structure and ground state.", "The gap in r²SCAN is typically 20 to 30% too narrow, by our tests."], "values": {"conductivity_W_per_m_K": 12, "conductivity_by_axis_W_per_m_K": {"a": 12, "b": 11, "c": 12}, "isotopically_pure_conductivity_W_per_m_K": 12, "conductivity_in_100_nm_grains_W_per_m_K": 8.5, "conductivity_by_axis_within_one_100_nm_grain_W_per_m_K": {"a": 8.8, "b": 7.9, "c": 8.8}, "frequency_below_which_heat_is_carried_in_100_nm_grains_cm-1": {"50%": 138, "90%": 291}, "percent_of_heat_by_the_lowest_three_branches_in_100_nm_grains": 74, "lattice_thermal_diffusivity_mm2_per_s": 2.8, "isochoric_heat_capacity_MJ_per_m3_K": 4.06, "heat_carriers": {"median_free_path_nm": 31, "median_speed_km_per_s": 4.9, "median_lifetime_ps": 5.5, "percent_of_heat_capacity_that_carries_half_the_heat": 0.9}, "frequency_below_which_heat_is_carried_cm-1": {"50%": 119, "90%": 256}, "percent_of_heat_by_frequency_cm-1": {"0 to 50": 6, "50 to 100": 35, "100 to 150": 25, "150 to 200": 17, "200 to 250": 6, "250 to 300": 4, "300 to 350": 2, "over 350": 5}, "percent_of_heat_by_branch": {"1": 33, "2": 29, "3": 18, "4": 4, "5": 3, "6": 2, "7 to 48": 10}, "modes_that_carry_the_most_heat": [{"branch": 1, "at": "q = (1/9, 1/9, −1/45)", "equivalent_wavevectors": 4, "frequency_cm-1": 62, "speed_km_per_s": 5.6, "lifetime_ps": 18, "percent_of_heat": 2.4}, {"branch": 1, "at": "q = (1/9, 0, −1/45)", "equivalent_wavevectors": 2, "frequency_cm-1": 44, "speed_km_per_s": 4.9, "lifetime_ps": 35, "percent_of_heat": 2.2}, {"branch": 2, "at": "q = (0, 1/9, 0)", "equivalent_wavevectors": 2, "frequency_cm-1": 44, "speed_km_per_s": 5.8, "lifetime_ps": 32, "percent_of_heat": 2.1}, {"branch": 1, "at": "q = (1/9, 1/9, −2/9)", "equivalent_wavevectors": 4, "frequency_cm-1": 61, "speed_km_per_s": 5.2, "lifetime_ps": 17, "percent_of_heat": 2.1}, {"branch": 2, "at": "q = (0, 0, 1/5)", "equivalent_wavevectors": 2, "frequency_cm-1": 63, "speed_km_per_s": 5.8, "lifetime_ps": 20, "percent_of_heat": 1.8}, {"branch": 2, "at": "q = (0, 1/9, 1/5)", "equivalent_wavevectors": 4, "frequency_cm-1": 73, "speed_km_per_s": 5.4, "lifetime_ps": 14, "percent_of_heat": 1.8}, {"branch": 1, "at": "q = (1/9, 0, −2/9)", "equivalent_wavevectors": 2, "frequency_cm-1": 52, "speed_km_per_s": 5.3, "lifetime_ps": 23, "percent_of_heat": 1.8}, {"branch": 3, "at": "q = (1/9, 1/9, −1/45)", "equivalent_wavevectors": 4, "frequency_cm-1": 104, "speed_km_per_s": 8.5, "lifetime_ps": 5.5, "percent_of_heat": 1.7}], "heat_capacity_weighted_anharmonic_linewidth_percent_of_frequency": 2.0, "cubic_forces_at_classical_thermal_displacements_percent_of_harmonic": 22, "four_phonon_percent_of_heat_carrying_phonons_scattering": 8, "tunnelling_percent_of_conductivity": 8}, "structure": {"cell": {"a": 4.691, "b": 4.933, "c": 7.675, "beta": 127.68}, "sites": [["Li", "2a", 0, 0.1649, 0], ["Li", "2a", 0.2525, 0.3243, 0.7523], ["Be", "2a", 0.5118, 0.1792, 0.5012], ["Si", "2a", 0.7609, 0.3209, 0.2501], ["O", "2a", 0.1371, 0.3006, 0.2805], ["O", "2a", 0.4536, 0.1423, 0.0341], ["O", "2a", 0.6398, 0.361, 0.7197], ["O", "2a", 0.8272, 0.1995, 0.4697]], "relaxed_in": "r²SCAN", "starting_structure": "a calculated one from the Materials Project"}, "ground_state": {"method": "r²SCAN", "program": "dft", "energy_above_hull_meV_per_atom": 0, "magnetic_order": "none"}, "notes_on_the_results": {"notes": ["The conductivity would be 9% higher without four-phonon scattering, and unchanged in the relaxation-time approximation.", "Our own correction for the longest sound waves, which phono3py's mesh samples poorly, gives 13% of the conductivity.", "The grains' walls are taken to scatter every phonon. The conductivity in grains includes 0.90 W/(m K) of tunnelling, which was calculated again with the walls' scattering added to the modes' widths. The values by axis within one grain include tunnelling.", "Tunnelling isn't calculated again for the mean values without four-phonon scattering and with one isotope of each element, but is held at 0.89 W/(m K).", "By the fitted force constants, the lowest optical mode at Γ is 208 cm⁻¹, with 65% of its kinetic energy on O (28% on O4 and 24% on O2), 23% on Si and 10% on Li; and the lowest mode of the waves that double the cell, at q = (0, 0, 1/2), is 153 cm⁻¹, with 57% of its kinetic energy on O (17% on O2 and 15% on O1), 26% on Si and 10% on Li. A mode can be low because its atoms are heavy, so these shares needn't show which atom is held most loosely.", "A separate calculation of its harmonic spectrum, by frozen waves, found no imaginary mode at its own wavevectors."]}, "run_times": {"this_property": ["Drawing of randomly displaced supercells: 3 s on 4 vCPUs (Intel Xeon).", "r²SCAN single point, 74 runs: from 5 s to 15 s (both of those: 80 atoms, 6 k-points) on 16 vCPUs, summing to 10 min.", "r²SCAN single point, 72 runs: from 5 s (48 atoms, 6 k-points) to 49 s (80 atoms, 2×2×2 k-mesh) on 4 vCPUs, summing to 14 min.", "r²SCAN DFPT permittivity and Born charges with their ground state (16 atoms, 72 k-points, further k-points of its own for the field's response): 11 s on 4 vCPUs (AMD EPYC 9R45).", "phono3py and FourPhonon, phonon Boltzmann transport with three-phonon scattering and randomly sampled four-phonon processes, after a fit of force constants to given forces (16 atoms, 405 three-phonon q-points): 5.5 min on 16 vCPUs (AMD EPYC).", "Together these used 5.2 vCPU-hours."]}}